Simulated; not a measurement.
{"step": "Ta(N(CH3)2)4(NH)* → Ta(HN(CH3)2)(N(CH3)2)3N*", "face": "ε-TaN(10-11)", "about": "Part of a network of reactions for the thermal atomic layer deposition of TaN on itself. The slab was cut from the crystal at rev-vdW-DF2's lattice (a = 5.210, c = 2.913 Å), and is 9.2 Å thick, with its lowest 58% of atoms held and N outermost. In rev-vdW-DF2 it had the lowest surface energy of 12 endings with the film's own formula, of 4 low-index faces that aren't polar, each in its smallest cell. In rev-vdW-DF2's tests of this slab with Cl, CO and an adatom, a finer k-mesh than the energies' moved an energy of adsorption by up to 0.02 eV (0.7%), a wider cell (where the site was the same) by 0.006 eV (0.3%), and more held layers by 0.03 eV (1.1%), where the percentages are of those energies' mean size. Vibrations are taken on a rigid slab, so by the reduced mass the stretch of a bond to one of its N, other than H's, can be a quarter or more too low. The film is taken to be this form of the crystal, though it may grow in another, or be amorphous.", "method": "Plane-wave PAW DFT in our DFT code. rev-vdW-DF2 made the structures and vibrations, from starts that learned potentials proposed, and r²SCAN+rVV10, optB88-vdW and RPBE are single points on those structures. optB88-vdW is close kin to rev-vdW-DF2, so their agreement shows little, and RPBE has no dispersion, so it binds large fragments too weakly. A star marks what is adsorbed. Each fragment is alone in its cell on a clean face, where a film that grows is crowded and rough. Energies are electronic, with no zero-point energy unless they say so. The slab is Ta84N84, with its lowest 98 atoms held, in a cell of 1.96 nm² by 27.5 Å, with a dipole correction. Its k-mesh is 2×2 shifted for structures and 2×2 shifted for energies, which are extrapolated from a Gaussian smearing of 0.2 eV. Each energy had a search for lower electronic states. rev-vdW-DF2's also tested for a magnet, and the other methods have spin only where it found one. Wavenumbers are with the slab held still, so by the reduced mass the stretch of a bond to one of its atoms is too low, by up to about half where that atom is much the lighter. Reactants and products are each at their lowest found, and apart, from runs that aren't among those timed here. Atoms count as bonded within 1.22 times the sum of their covalent radii plus 0.1 Å, and hollows of different stacking aren't told apart.", "search": "The learned potential PET-MAD began 18 scans and 40 guesses with the bonds half made, and refined the lowest, which it also tried at 24 other places. Another learned potential climbed from 32 copies of the lowest tops. DFT tried 1 of the lowest paths, and a lower one may exist. Moves between sites and conformers are taken to be faster than the step. One calculator jumped between all these structures, which is the likely cause of any warning on its trajectory's energy.", "known_errors": ["Against 15 barriers of small molecules on Ru, Rh, Ir and NiAl, derived from measurements (three are those of functionals that match molecular beams, one of them RPBE), the mean absolute error was 0.41 eV (46% of the mean size) in rev-vdW-DF2, 0.50 (55%) in r²SCAN+rVV10, 0.35 (39%) in optB88-vdW and 0.16 (18%) in RPBE. On average rev-vdW-DF2 put the 7 from the gas 0.56 eV (77%) too low, the 5 splittings on the surface 0.29 eV (31%) too low and the 3 recombinations 0.28 eV (22%) too high. In rev-vdW-DF2, 29 differences between them of over 0.2 eV (0.87 on average) were 58% off, and 86% had the right sign. So rev-vdW-DF2 missed our pass mark (0.2 eV and 25%, with differences under 50% off and 85% right in sign). RPBE met it. Trends between faces are barely tested. No measured case had a halogen, a precursor or a large ligand, or was on Mo or a silicide.", "In all 26 whole reactions that were checked against tabulated enthalpies (of metal halides, carbonyls and RuO₄), all four methods put the way from the gaseous precursor to the film too far uphill, by a mean 1.6 to 1.9 eV a molecule (47% to 57% of the mean size). Their spread doesn't show this error, and how it's shared among the steps is unknown.", "A random 162 steps were searched again on PET-MAD alone, about three times as hard and from another seed. In rev-vdW-DF2 its top was over 0.1 eV lower (about 14% of a typical barrier) in 24, and that much higher in 11. Only 10 of the lower ones were converged saddles that lead to the products, and those were at most 0.5 eV lower.", "As a test of the program alone, VASP made r²SCAN+rVV10 single points on the same structures for 1099 steps of smaller fragments without spin. Its barriers differed from our DFT code's by a mean 0.004 eV (0.6% of their mean size), and by at most 0.03."], "outcome": "The top is a saddle that was converged on DFT's forces, with a negative curvature along its mode. DFT relaxations from its two sides gave the structures before and after it. Those could stop at 0.05 eV/Å, so either may be a shelf and no true minimum.", "top_above_the_reactants_eV": {"rev-vdW-DF2": 0.67, "r²SCAN+rVV10": 0.76, "optB88-vdW": 0.66, "RPBE": 0.52, "range": "0.24 eV, 37% of their mean size (0.10 eV without RPBE)"}, "reaction_energy_eV": {"rev-vdW-DF2": -0.3, "r²SCAN+rVV10": -0.26, "optB88-vdW": -0.33, "RPBE": -0.27, "range": "0.07 eV, 24% of their mean size (0.07 eV without RPBE)", "signs": "agree"}, "rates": {"about": "By transition-state theory, at kT/h over the highest in free energy of the top and the two sides, with no tunnelling, diffusion or count of equivalent paths. Where two fragments meet, a constant is per site, and is to be multiplied by both coverages. The adsorbate's atoms vibrate harmonically on a rigid slab, with imaginary modes and those under 50 cm⁻¹ raised to that, which understates the entropy of what is loosely bound.", "°C": [200, 300, 400], "forward": {"rev-vdW-DF2_zero_point_change_to_the_top_eV": -0.11, "rev-vdW-DF2_prefactor_over_the_top_at_300_°C_per_s": "6.9e+12", "log10_rate_constant_per_s": {"rev-vdW-DF2": [6.8, 7.9, 8.7], "r²SCAN+rVV10": [5.9, 7.1, 8.0], "optB88-vdW": [6.9, 8.0, 8.7], "RPBE": [8.4, 9.2, 9.8], "range": [2.5, 2.1, 1.8], "range_without_RPBE": [1.0, 0.9, 0.7]}}, "backward": {"rev-vdW-DF2_zero_point_change_to_the_top_eV": -0.22, "rev-vdW-DF2_prefactor_over_the_top_at_300_°C_per_s": "1.4e+13", "log10_rate_constant_per_s": {"rev-vdW-DF2": [5.2, 6.6, 7.6], "r²SCAN+rVV10": [4.6, 6.2, 7.3], "optB88-vdW": [4.9, 6.4, 7.5], "RPBE": [7.1, 8.2, 9.0], "range": [2.5, 2.0, 1.7], "range_without_RPBE": [0.6, 0.4, 0.3]}}}, "in_rev-vdW-DF2": {"apart": {"Ta(N(CH3)2)4(NH)*": "Ta to 1 N and 2 Ta; N to 1 Ta (×2); N to 2 Ta", "Ta(HN(CH3)2)(N(CH3)2)3N*": "Ta to 1 N and 3 Ta; N to 1 Ta (×2); N to 2 Ta"}, "along_the_path": {"before": {"eV_against_the_top_on_the_structures_mesh": -0.41, "parting_N38–H39_Å": 1.03, "forming_N6–H39_Å": 2.29, "bonded": "Ta to 1 N and 2 Ta; H to 1 Ta; N to 1 Ta; N to 2 Ta"}, "top": {"eV_against_the_top_on_the_structures_mesh": 0.0, "parting_N38–H39_Å": 1.22, "forming_N6–H39_Å": 1.39, "bonded": "Ta to 1 N and 2 Ta; N to 1 Ta; N to 2 Ta"}, "after": {"eV_against_the_top_on_the_structures_mesh": -0.92, "parting_N38–H39_Å": 2.4, "forming_N6–H39_Å": 1.03, "bonded": "Ta to 1 N and 2 Ta; N to 1 Ta; N to 2 Ta"}}, "at_the_top": {"bonds_to_the_slab_Å": {"Ta1–N(s)": [2.11], "Ta1–Ta(s)": [3.13, 3.18], "N33–Ta(s)": [2.19], "N38–Ta(s)": [2.06, 2.17]}, "own_bonds_Å": {"Ta1–N6": 2.34, "C2–N6": 1.45, "N6–C7": 1.46, "Ta1–N15": 2.04, "C11–N15": 1.46, "N15–C16": 1.46, "Ta1–N24": 2.04, "C20–N24": 1.46, "N24–C25": 1.46, "Ta1–N33": 2.29, "C29–N33": 1.49, "N33–C34": 1.48, "Ta1–N38": 2.11, "Ta1–H39": 2.21, "N38–H39": 1.22}, "bader_charge_e": -0.71, "bader_charges_e": {"Ta1": 2.46, "C2": 0.28, "N6": -1.09, "C7": 0.34, "C11": 0.33, "N15": -1.11, "C16": 0.33, "C20": 0.33, "N24": -1.11, "C25": 0.34, "C29": 0.29, "N33": -1.2, "C34": 0.31, "N38": -1.54}, "work_function_eV": {"clean": 4.27, "with_it": 3.57}, "d_band_centre_of_the_bonded_atoms_when_clean_eV": 0.88, "largest_move_of_a_slab_atom_Å": 0.15, "wavenumbers_cm-1": "1120i 44 59 69 83 93 102 114 121 133 145 162 164 186 195 199 212 216 219 234 242 245 256 272 275 290 300 310 317 319 321 356 362 384 388 402 430 446 492 515 522 527 682 883 913 937 946 1004 1016 1020 1028 1054 1055 1062 1068 1083 1099 1105 1110 1115 1116 1123 1124 1191 1198 1211 1217 1313 1345 1374 1379 1381 1397 1401 1404 1405 1413 1416 1419 1419 1421 1422 1433 1435 1437 1443 1445 1451 1456 1458 1461 1463 1503 2674 2744 2851 2870 2871 2875 2878 2885 2892 2899 2906 2910 2911 2913 2914 2941 2981 2993 2998 3002 3014 3031 3038 3052", "structure_Å": "Ta1 0.00 0.00 1.83; C2 1.49 2.91 1.98; H3 1.45 3.93 1.51; H4 1.97 3.08 2.96; H5 2.19 2.22 1.44; N6 0.17 2.32 2.08; C7 -0.65 3.06 3.04; H8 -0.66 4.14 2.80; H9 -0.30 2.95 4.08; H10 -1.69 2.70 2.99; C11 -2.84 0.12 3.21; H12 -3.06 0.72 2.32; H13 -3.16 0.70 4.10; H14 -3.45 -0.80 3.18; N15 -1.42 -0.19 3.29; C16 -1.17 -0.83 4.59; H17 -0.14 -1.20 4.66; H18 -1.34 -0.11 5.41; H19 -1.86 -1.67 4.76; C20 2.97 -0.36 2.78; H21 3.38 -1.04 3.56; H22 3.04 -0.89 1.82; H23 3.64 0.53 2.74; N24 1.60 0.02 3.10; C25 1.61 0.72 4.38; H26 1.92 0.03 5.19; H27 0.62 1.12 4.63; H28 2.33 1.56 4.39; C29 1.16 -2.98 2.39; H30 1.05 -4.07 2.27; H31 1.12 -2.73 3.47; H32 2.15 -2.71 2.01; N33 0.08 -2.28 1.65; C34 -1.19 -2.93 2.05; H35 -1.26 -2.97 3.15; H36 -2.06 -2.37 1.67; H37 -1.24 -3.96 1.66; N38 -1.39 1.02 0.62; H39 -0.75 1.95 1.10; Ta(s) -0.29 0.64 -1.22; Ta(s) 0.59 -2.12 -0.47; N(s) 1.22 -0.18 0.12; Ta(s) -3.00 1.67 -0.48"}}, "run_times": ["a search for a fragment's poses with the learned potential PET-MAD (207 atoms): 2,710 s on 16 vCPUs (AMD EPYC).", "a search for a step's saddles with the learned potential PET-MAD (207 atoms): 3,333 s on 16 vCPUs (AMD EPYC).", "rev-vdW-DF2 search for a saddle and its ends in our DFT code, with the learned potential PET-MAD choosing the steps (207 atoms): 2,936 s on 16 vCPUs (AMD EPYC).", "rev-vdW-DF2 relaxation of a slab in our DFT code (168 atoms): 202 s on 16 vCPUs (Intel Xeon).", "a run of our DFT code that needed more memory, 2 runs (168 to 207 atoms): 312 to 510 s each on 16 vCPUs (AMD EPYC).", "rev-vdW-DF2 single point on a slab in our DFT code, with a search for lower electronic states, 2 runs (168 to 207 atoms): 890 to 1,083 s each on 32 vCPUs (AMD EPYC, Intel Xeon).", "r²SCAN+rVV10 single point on a slab in our DFT code, with a search for lower electronic states, 2 runs (168 to 207 atoms): 748 to 1,000 s each on 16 vCPUs (Intel Xeon).", "optB88-vdW single point on a slab in our DFT code, with a search for lower electronic states, 2 runs (168 to 207 atoms): 469 to 496 s each on 16 vCPUs (Intel Xeon).", "RPBE single point on a slab in our DFT code, with a search for lower electronic states, 2 runs (168 to 207 atoms): 283 to 431 s each on 16 vCPUs (Intel Xeon).", "rev-vdW-DF2 single point on a slab in our DFT code, with a search for lower electronic states (168 atoms): 192 s on 16 vCPUs (AMD EPYC).", "searches for saddles and their ends with a learned potential, and not DFT (207 atoms): 47 s on one shared H100.", "rev-vdW-DF2 force constants of an adsorbate by finite differences in our DFT code, 7 runs (207 atoms): 2,774 to 4,010 s each on 16 vCPUs (AMD EPYC)."]}